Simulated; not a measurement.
{"formula": "MnFeAl2", "space_group": "Cmmm", "property": "Bader charges", "method": {"name": "r²SCAN, with Bader's analysis of the density", "program": "our DFT code", "known_error": "In our tests on over 100 crystals, our DFT code's and VASP's mean charges of an element differed by 0.01 e in the median, and by about 0.3 e at most, in perchlorates, where our DFT code's match a calculation with all the electrons."}, "notes": ["A Bader charge is not an oxidation state: in a salt it's usually smaller, and in an alloy it also counts how the atoms share the space.", "Our own script averages the atoms' charges, and gives any maximum of the density on a bond between two like atoms of a non-metal or metalloid to those atoms.", "Electrons between the atoms, as in an electride, count as an atom's unless the density has a maximum there.", "The remaining notes are on the crystal's structure and ground state.", "r²SCAN puts the magnetic metals Cr, Fe and Co too low in energy beside many of their compounds, so one that has been made can seem unstable, most of all where that element is among its competing phases.", "r²SCAN can give a metal moments that are too large, or that the real one lacks, and can choose the wrong order."], "structure": {"cell": {"a": 5.383, "b": 7.343, "c": 2.707}, "sites": [["Mn", "2a", 0, 0, 0], ["Fe", "2b", 0.5, 0, 0], ["Al", "4f", 0.25, 0.25, 0.5]], "relaxed_in": "r²SCAN", "starting_structure": "a calculated one from the Alexandria database"}, "values": {"mean_charges_e": {"Mn": -0.5, "Fe": -0.85, "Al": 0.67}, "mean_basin_volumes_Å3": {"Mn": 15.2, "Fe": 16.2, "Al": 11.1}}, "ground_state": {"method": "r²SCAN", "program": "our DFT code", "energy_above_hull_meV_per_atom": 4, "magnetic_order": "antiferromagnetic"}, "run_times": {"this_property": ["Our DFT code, r²SCAN single point with Bader charges (8 atoms, 840 k-points, spin-polarised): 23 s on 16 vCPUs (AMD EPYC)."]}}